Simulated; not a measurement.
{"formula": "V12ZnGe3", "space_group": "Pmmm", "property": "Bader charges", "method": {"name": "r²SCAN, with Bader's analysis of the density", "program": "our DFT code", "known_error": "In our tests on over 100 crystals, our DFT code's and VASP's mean charges of an element differed by 0.01 e in the median, and by about 0.3 e at most, in perchlorates, where our DFT code's match a calculation with all the electrons."}, "notes": ["Sites are numbered by element in the order of the structure's list, and are given only where an element's atoms differ by 0.05 e or more.", "A Bader charge is not an oxidation state: in a salt it's usually smaller, and in an alloy it also counts how the atoms share the space.", "Our own script averages the atoms' charges, and gives any maximum of the density on a bond between two like atoms of a non-metal or metalloid to those atoms.", "Electrons between the atoms, as in an electride, count as an atom's unless the density has a maximum there.", "The remaining notes are on the crystal's structure and ground state.", "r²SCAN can give a metal moments that are too large, or that the real one lacks, and can choose the wrong order."], "caution": "The crystal's structure or ground state is in some doubt; see the notes after the results.", "structure": {"cell": {"a": 4.751, "b": 4.758, "c": 9.535}, "sites": [["V", "2i", 0.2494, 0, 0], ["V", "2j", 0.252, 0, 0.5], ["V", "2r", 0, 0.5, 0.1244], ["V", "2r", 0, 0.5, 0.372], ["V", "4v", 0.5, 0.2493, 0.2537], ["Zn", "1f", 0.5, 0.5, 0], ["Ge", "1h", 0.5, 0.5, 0.5], ["Ge", "2q", 0, 0, 0.2529]], "relaxed_in": "r²SCAN", "starting_structure": "a calculated one from the Alexandria database"}, "values": {"mean_charges_e": {"V": 0.44, "Zn": -1.1, "Ge": -1.41}, "charges_of_unlike_sites_e": {"V1": 0.4, "V2": 0.49, "V3": 0.43, "V4": 0.46, "V5": 0.44}, "mean_basin_volumes_Å3": {"V": 12.0, "Zn": 16.3, "Ge": 18.4}}, "ground_state": {"method": "r²SCAN", "program": "our DFT code", "energy_above_hull_meV_per_atom": 19, "magnetic_order": "antiferromagnetic"}, "notes_on_the_results": {"notes": ["The remaining notes are on the crystal's structure and ground state.", "In its magnetic order, a distortion shifts atoms by up to 0.07 Å, which is averaged out in the structure that is given."]}, "run_times": {"this_property": ["Our DFT code, r²SCAN single point with Bader charges (16 atoms, 448 k-points, spin-polarised): 4.2 min on 16 vCPUs (AMD EPYC)."]}}